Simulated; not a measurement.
{"formula": "Cs2Co2Mo3O12", "space_group": "P2_12_12_1", "property": "effective masses", "method": {"name": "r²SCAN+U without spin–orbit coupling or phonons, as the bare bands' conductivity masses, averaged over each edge's carriers at 300 K", "program": "The DFT code and BoltzTraP2 26.3.1"}, "notes": ["A carrier's mass is the harmonic mean over directions.", "The distance to the next band is the least at one k-point, among the states within 0.1 eV of the edge.", "The moments are held in their order, which a real crystal may have lost at 300 K. Another order, even of nearly the same energy, can halve or double a heavy mass.", "Values are capped at 50 mₑ. A heavier mass is only rough, and the interpolation's noise can make it far too light.", "These masses can depend strongly on the U, and with the same U two codes differed by a quarter in one of our tests. Real carriers in such a crystal may hop as small polarons, which are left out.", "Coordinates of k are in the reciprocal axes of the conventional cell.", "The remaining notes are on the crystal's structure and ground state.", "In our tests on oxides, the gap in r²SCAN with a U missed measured ones by 0.5 eV on average, and was about as often too wide as too narrow.", "r²SCAN+U can choose the wrong magnetic order, or give one to a crystal that really has none.", "With a U, an order of the d orbitals can distort a crystal far more than it really does."], "caution": "Some of these results are doubtful; see the notes after them.", "structure": {"cell": {"a": 10.858, "b": 10.866, "c": 10.883}, "sites": [["Cs", "4a", 0.0448, 0.0427, 0.0404], ["Cs", "4a", 0.1805, 0.3209, 0.6787], ["Co", "4a", 0.1134, 0.8886, 0.3853], ["Co", "4a", 0.1629, 0.6616, 0.8374], ["Mo", "4a", 0.0269, 0.1988, 0.3773], ["Mo", "4a", 0.1219, 0.9717, 0.6967], ["Mo", "4a", 0.1978, 0.3761, 0.026], ["O", "4a", 0.0155, 0.0439, 0.3279], ["O", "4a", 0.0198, 0.548, 0.7765], ["O", "4a", 0.041, 0.3314, 0.0169], ["O", "4a", 0.0488, 0.7911, 0.2333], ["O", "4a", 0.0509, 0.723, 0.9815], ["O", "4a", 0.1051, 0.8176, 0.7435], ["O", "4a", 0.1689, 0.9846, 0.5412], ["O", "4a", 0.181, 0.2456, 0.3961], ["O", "4a", 0.2149, 0.7387, 0.4504], ["O", "4a", 0.2247, 0.5164, 0.9477], ["O", "4a", 0.2344, 0.0477, 0.7867], ["O", "4a", 0.2471, 0.3945, 0.1789]], "relaxed_in": "r²SCAN+U (U = 2.3 eV on Co and 2.7 eV on Mo)", "starting_structure": "a calculated one from the Materials Project"}, "values": {"electron_mass_mₑ": 23, "electron_masses_by_direction_mₑ": {"along b": 13, "along a": 20, "along c": "over 50"}, "electron_density_of_states_mass_mₑ": 11, "effective_density_of_conduction_states_at_300_K_per_cm3": 9.1e+20, "conduction_bottom_at": "near k = (0.22, 0, 0.33)", "distance_to_the_next_conduction_band_of_its_spin_eV": 0.0, "hole_mass_mₑ": "over 50", "hole_masses_by_direction_mₑ": {"along b": 22, "along a": "over 50", "along c": "over 50"}, "hole_density_of_states_mass_mₑ": 18, "effective_density_of_valence_states_at_300_K_per_cm3": 1.9e+21, "valence_top_at": "near k = (0.44, 0.33, 0)", "distance_to_the_next_valence_band_of_its_spin_eV": 0.0}, "ground_state": {"method": "r²SCAN+U", "program": "dft", "energy_above_hull_meV_per_atom": 0, "magnetic_order": "antiferromagnetic", "kind_of_order_is_decided_in_this_method": false}, "notes_on_the_results": {"notes": ["Electrons, whose edge lies at a point near k = (0.22, 0, 0.33): 12.9 mₑ along b, 19.7 along a and 330 along c, with a harmonic mean of 22.8. Their density-of-states mass, with all bands and valleys, is 11.0 mₑ. At the edge's own wavevector, the next band of its spin lies 0.07 eV higher. Among the states within 0.1 eV of the edge, that vertical distance falls to zero.", "Holes, whose edge lies at a point near k = (0.44, 0.33, 0): 21.5 mₑ along b, 93 along a and 620 along c, with a harmonic mean of 51. Their density-of-states mass, with all bands and valleys, is 18.1 mₑ. At the edge's own wavevector, the next band of its spin lies 0.02 eV lower. Among the states within 0.1 eV of the edge, that vertical distance falls to zero.", "HSE06 puts the conduction bottom at Γ, so the electrons' masses may differ from these.", "HSE06 puts the valence top at Γ, so the holes' masses may differ from these.", "The remaining notes are on the crystal's structure and ground state.", "The crystal's relaxation began in space group P2_13 with 76 atoms in the primitive cell, and didn't keep that symmetry.", "The magnetic order is undecided, since the lowest states are too close to rank with confidence."], "on_the_method": {"known_error": "We have no test on magnets or on bands as narrow as its electrons' and holes', whose masses depend strongly on the functional and the U, and whose real carriers often hop as small polarons."}}, "run_times": {"this_property": ["r²SCAN+U single point with band energies, 9 runs (76 atoms, 36 k-points, spin-polarised): from 1.8 min (bands at 2 k-points) to 32 min (bands at 108 k-points) on 16 vCPUs, summing to 89 min.", "BoltzTraP2, band interpolation and Boltzmann transport (76 atoms, 40 bands, 111 irreducible k-points): 4 s on 4 vCPUs (AMD EPYC).", "Together these used 24 vCPU-hours."]}}